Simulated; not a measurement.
{"formula": "KScSnBr6", "space_group": "P-31c", "property": "refractive index and optical absorption", "method": {"name": "r²SCAN+rVV10 by independent particles, moved to HSE06's gap, without excitons, local fields, phonons or spin–orbit coupling", "program": "dft", "known_error": "In our tests on 54 crystals with direct gaps over 1.2 eV, it missed the refractive index measured below the gap by 3% on average, while Abbe numbers were about a quarter too high, and absorption near the edge was often only half the measured."}, "notes": ["The onsets share the error of HSE06's gap. In our tests on 31 oxides and halides of Zn, Cd, Ga, In, Ge, Sn or Sb, HSE06's gap was nearly always narrower than the measured one, by 0.55 eV on average.", "Coordinates of k are in the reciprocal axes of the conventional cell.", "The remaining notes are on the crystal's structure and ground state.", "The gap of a halide in r²SCAN+rVV10 is typically 25 to 35% too narrow, by our tests."], "caution": "Some of these results are doubtful; see the notes after them.", "values": {"refractive_index_at_long_wavelengths": 1.97, "electronic_permittivity": 3.86, "refractive_index_at_589_nm": 2.06, "refractive_index_at_589_nm_by_polarisation": {"across c": 2.1, "along c": 1.96}, "birefringence_at_long_wavelengths": 0.103, "birefringence_at_589_nm": 0.142, "abbe_number": 13, "onset_of_direct_absorption_at_1_per_μm_eV": 3.68, "onset_above_band_gap_eV": 0.0, "onset_of_direct_absorption_at_10_per_μm_eV": 3.68, "direct_absorption_at_589_nm_per_μm": 0, "efficiency_of_an_ideal_solar_cell_0.5_μm_thick_by_direct_absorption_percent": 0.6}, "structure": {"cell": {"a": 7.326, "c": 13.312}, "sites": [["K", "2b", 0, 0, 0], ["Sc", "2c", "1/3", "2/3", 0.25], ["Sn", "2d", "2/3", "1/3", 0.25], ["Br", "12i", 0.0313, 0.3818, 0.1331]], "relaxed_in": "r²SCAN+rVV10", "starting_structure": "a calculated one from the Alexandria database"}, "ground_state": {"method": "r²SCAN+rVV10", "program": "dft", "energy_above_hull_meV_per_atom": 29, "magnetic_order": "none"}, "notes_on_the_results": {"notes": ["Every transition is moved up by 0.84 eV, which makes the least direct gap 3.68 eV, as in HSE06. That is also its band gap.", "The transition across r²SCAN+rVV10's least direct gap, at a point near k = (0.39, −0.19, 0.05), is weak: its Kane energy 2|p|²/m is 0.85 eV, as a mean over polarisations (1.3 across c and 0.00 along c). That is summed over the 2 transitions within about 0.03 eV of the lowest. The first transition at that point whose mean Kane energy is 1 eV or more lies 1.36 eV higher. But absorption is strong just above that gap, so the transition across the least direct gap doesn't describe the edge.", "Some polarisation reaches 1 per μm at 3.68 eV, and at 3.85 eV all of them do, a spread of 0.17 eV. By axis, it is first reached at 3.68 eV across c and 3.85 eV along c.", "Up to 11 eV, the mean ε₂, smoothed by 0.1 eV, has peaks of 5.6 at 3.8 eV, 6.1 at 5.4 eV and 6.7 at 6.9 eV.", "Spin–orbit coupling, which is left out, narrows the least direct gap by 0.06 eV, and may move the onsets by as much."]}, "run_times": {"this_property": ["HSE06 single point with band energies (18 atoms, 32 k-points, bands at 2 k-points): 41 s on 32 vCPUs (Intel Xeon).", "r²SCAN+rVV10 single point with independent-particle optics (18 atoms, 48 k-points, 192 bands, k·p interpolation between the k-points): 2.4 min on 4 vCPUs (Intel Xeon).", "r²SCAN+rVV10 single point with independent-particle optics (18 atoms, 48 k-points, 1 k-point for the optics, 53 empty bands): 74 s on 4 vCPUs (Intel Xeon).", "Together these used 36 vCPU-minutes."]}}